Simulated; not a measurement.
{"title": "Cl₂ breaking the last Si–O back bond of (*O)SiF₃, on amorphous SiO₂ with 4.1 OH per nm² (after 1 HF), at site 2", "sort": "cleavage of the last back bond", "process": "chemical etching, by neutral molecules or atoms in a vacuum, with no ions, light or solvent", "equation": "(*O)SiF₃ + Cl₂(g) → *OCl + SiClF₃(g)", "notation": "A star marks an atom that is bound to the rest of the solid, a dot a dangling bond, and (g) one molecule or atom in the gas.", "surface": "amorphous SiO₂ with 4.1 OH per nm². On the reacting Si atom, F and F took the place of OH and OH. The surface had already been through (*O)₂SiF₂ + HF(g) → (*O)SiF₃ + *OH. Each earlier step gave the lowest such product that a search found, whatever its barrier. The values are those of this slab's site 2 alone, and a glass's other sites can differ widely, even with the same formula.", "molecules": ["Cl₂, chlorine"], "series": [{"series": "A molecule breaks one of a surface atom's bonds (the proton's relay: none; the surface: amorphous SiO₂ with 4.1 OH per nm²; the site: 2; the bond: to *O (a back bond); the atom's end groups: F₃; the atom's bonds to the solid: 1; the earlier steps: 1 × HF)", "what_changes": "the etchant", "here": "Cl₂"}, {"series": "A molecule breaks one of a surface atom's bonds (the etchant: Cl₂; the proton's relay: none; the atom's end groups: F₃; the atom's bonds to the solid: 1; the earlier steps: 1 × HF; the kind of bond: one to the solid)", "what_changes": "the surface and its site", "here": "amorphous SiO₂ with 4.1 OH per nm²; site 2; (*O)SiF₃; bond to *O (a back bond)"}, {"series": "A molecule breaks one of a surface atom's bonds (the etchant: Cl₂; the proton's relay: none; the surface: amorphous SiO₂ with 4.1 OH per nm²; the site: 2; the atom's end groups at first: F₂; the kind of bond: one to the solid; the earlier steps' gas: HF)", "what_changes": "the number of earlier steps on that atom", "here": "1, (*O)SiF₃, bond to *O (a back bond)"}], "method": {"slab": "The slab was cut from a glass that the learned potential PET-MAD-S 1.6 quenched from the melt, and that r²SCAN+rVV10 relaxed to zero stress. Its lower part is held, and the cut bonds there are capped with H or OH. That potential chose which silanols to condense, and annealed the top, and r²SCAN+rVV10 then chose among several forms. For this record DFT relaxed all but the 34 held atoms of the slab's 101 (Si₂₉H₁₁O₅₈F₃), in a periodic cell of 12.05 by 12.04 Å at 91° (1.45 nm²) that is 27.5 Å high. The cell's sides and the held atoms' places were set beforehand, with our DFT code, another plane-wave PAW code.", "dft": "Plane-wave PAW DFT in VASP 6.6.1, with a cutoff of 500 eV, the Γ point alone, Gaussian smearing of 0.01 eV and a dipole correction. Each gas is one molecule in a box, at the same cutoff. The PAW datasets are VASP's Cl_h, F_GW_new, H_GW, O_GW_new and Si, whose projectors are applied in real space on slabs. Structures were converged on r²SCAN+rVV10's own forces, to 0.03 eV/Å unless a doubt says otherwise, by our optimiser, in which a learned potential only chooses the next point. Each energy is then a single point from a fresh start, with its total moment held at a whole number. Where a closed shell on a slab had orbitals that polarise easily, or a narrow gap, a start with opposed moments was tried too, and a triplet if that won, if the gap was narrow or, in r²SCAN+rVV10, if one atom had filled and empty levels close together. A molecule with a small gap was tried at other total moments. Other methods began from r²SCAN+rVV10's moments, and on a slab kept an open shell's total. The lowest state is given, and that search can miss a lower one. The values in HSE06-D3(BJ), rev-vdW-DF2 and RPBE are such single points on r²SCAN+rVV10's structures, and not those methods' own minima or saddles. RPBE has no dispersion term, so can put a state that dispersion binds, as it does a large adsorbed molecule, far too high. Short launches in RPBE start each run, seed its spins, and print the charges of r²SCAN+rVV10's orbitals, which they then hold still. Their energies and forces, of which VASP can warn, aren't used. HSE06's exact exchange is on VASP's coarser grid (PRECFOCK = Fast), which by an estimate puts about 1% of such cases off by 0.02 to 0.05 eV, or over 10% of a small value.", "search": "Paths were searched with the potential PET-MAD (PET-MAD-S 1.6, learned from r²SCAN without spin), with D3(BJ) added. From 1 choice of reacting atoms it relaxed 179 poses with the bonds half made, tried to climb from 35 of them to saddles, and drove the bonds from 16 other starts, and found 16 paths, repeats included. 3 of the lowest paths were then tried in DFT. The record gives one that runs downhill from the gas if there is one, and otherwise the lowest, preferring those without side reactions. Each saddle has a negative curvature in DFT, and was followed down on both sides. A lower path, or another reaction altogether, may exist. Any barrier between the gas and the path's start wasn't searched for in DFT. Beside those counts, a second search from 40 new starts, with another learned potential, offered DFT no further path. Paths that begin after some other reaction were refused. The lowest product was also sought by a second search, from new starts.", "clusters": "A value “on a cluster” is the slab's in HSE06-D3(BJ), plus the named method's less HSE06-D3(BJ)'s on H9Cl2F3O2Si4, which is cut from each structure around the reacting atoms, with H on its 9 cut bonds. A gas is its own cluster. Those runs are PySCF's, all-electron and scalar-relativistic (X2C), with density fitting and no counterpoise correction. The functionals are in x2c-TZVPPall with added diffuse functions, and the VV10 and rVV10 terms are evaluated on densities that were converged without them. CCSD(T) is on restricted Hartree–Fock orbitals in x2c-TZVPPall, with a frozen core, and without the empty natural orbitals that MP2 and HSE06 hardly fill. MP2 adds those orbitals and the step to x2c-QZVPPall with diffuse functions, without extrapolating. Whatever the cluster leaves out, such as most of a molecule's binding by dispersion, stays the hybrid's. As a test of the cut, the change from r²SCAN+rVV10 to HSE06-D3(BJ) in the barrier differs by 0.08 eV between cluster and slab, or 2% of that value. In six steps of deposition, ωB97M-V's values on a cluster lay a mean 0.07 eV (6%) from its values on the whole slab in our DFT code, mostly binding more, and 0.19 eV (25%) for one adsorption.", "zero_point_terms": "They are harmonic, from the vibrations of 8 atoms at and around the reacting bonds, with all the others held. DFT's are from central differences of 0.03 Å, which soften the turning of an X–H, so that a free H₂'s or HF's reads up to about 200i cm⁻¹. "}, "known_errors": ["Where 17 saddles from the same search were set against experiments, mostly for small molecules on silicon and metals, r²SCAN+rVV10's energy from the gas was off by 0.38 eV on average (70% of their mean size), and too low in 16. Against seven measured activation energies of eliminations from silanes, halodisilanes and germanes in the gas, r²SCAN+rVV10 with zero-point terms was off by 0.18 eV on average (8%), and missed our mark on the changes between like reactions (0.28 eV off, or about 100% of their mean size). On those molecules ωB97M-V (7%) and CCSD(T) (5%) met our marks. The highest step of one atom's removal didn't predict the measured activation energies of eight whole etches of Si and SiO₂, and missed our mark. Three of those, all by halogens or their atoms, had a stage for which no path to a stable product was found, and the other five were off by 0.8 eV on average (about 80%). These checks, and any counts of repeated searches, are from calculations in our DFT code, another code. The quickest 26 of 28 steps that were searched afresh in both codes had the same sort of outcome, though in one a search found only a part of the path. Their r²SCAN+rVV10 barriers and other energies differed by a mean 0.018 eV (under 2%), and by at most 0.05 eV but for two reaction energies (0.13 and 0.28 eV), whose searches probably found different products. The other 2 weren't compared.", "In a random 44 steps with a whole barrier, a harder search from another seed moved that by a mean 0.04 eV (3%), and lowered no highest saddle by over 0.05 eV, but in two it found only a barrier 0.3 or 0.5 eV (5 or 48%) higher. Of eight with a partial or stray path, it lowered one by 1.05 eV (75% of those barriers' mean). Of 11 with no barrier, it gave a saddle in one. ", "Energies are electronic ones, extrapolated to no smearing, with no zero-point, thermal or entropy terms and no spin–orbit coupling. They hold for this slab and coverage, and the slab's size wasn't varied for this case.", "A surface that earlier steps prepared may not be in its lowest form. "], "doubts": ["In this step both of the molecule's halves form new bonds. A step in which one atom is taken and the rest escapes as a radical wasn't searched, and may be easier.", "This is one patch of 1.5 nm² of one glass, whose sites differ from each other and from other patches'. It has strained small rings, and hollows about 5 Å deep."], "reacting_bonds": {"mechanism_searched": "The reacting Si atom gains Cl, and the O atom from which it parts gains Cl.", "site_and_mechanism": "directly", "bonds_to_form": ["Si72–Cl102", "O70–Cl103"], "bonds_to_break": ["Cl102–Cl103", "Si72–O70"]}, "outcome": "One saddle was found on the path.", "values": [{"quantity": "barrier", "definition": "The energy of the saddle less that of the path's start.", "eV": {"r²SCAN+rVV10": 3.37, "CCSD(T) on a cluster": 3.98, "HSE06-D3(BJ)": 3.74, "rev-vdW-DF2": 3.16, "RPBE": 3.76, "ωB97M-V on a cluster": 3.85}, "agreement": "The slab's 3 methods with dispersion span 0.58 eV, or 17% of r²SCAN+rVV10's value.", "zero_point_term_to_add_eV": {"r²SCAN+rVV10": -0.02}}, {"quantity": "saddle's energy from the gas", "definition": "The energy of the saddle less that of the reactants apart. It's negative where the saddle lies below the gas's level.", "eV": {"r²SCAN+rVV10": 2.95, "CCSD(T) on a cluster": 3.66, "HSE06-D3(BJ)": 3.39, "rev-vdW-DF2": 2.77, "RPBE": 3.8, "ωB97M-V on a cluster": 3.52}, "agreement": "The slab's 3 methods with dispersion agree on the sign, and span 0.62 eV, or 21% of r²SCAN+rVV10's value. RPBE, without dispersion, has the same sign as r²SCAN+rVV10.", "zero_point_term_to_add_eV": {"r²SCAN+rVV10": -0.01}}, {"quantity": "reverse barrier", "definition": "The energy of the saddle less that of the path's end.", "eV": {"r²SCAN+rVV10": 1.91, "CCSD(T) on a cluster": 2.45, "HSE06-D3(BJ)": 2.26, "rev-vdW-DF2": 1.74, "RPBE": 2.35, "ωB97M-V on a cluster": 2.37}, "agreement": "The slab's 3 methods with dispersion span 0.52 eV, or 27% of r²SCAN+rVV10's value.", "zero_point_term_to_add_eV": {"r²SCAN+rVV10": -0.01}}, {"quantity": "largest rise", "definition": "Each method's own largest rise from one state to a later one, between the reactants and the products, among the states that it calculated. In r²SCAN+rVV10 it's from the path's start to the saddle.", "eV": {"r²SCAN+rVV10": 3.37, "CCSD(T) on a cluster": 3.98, "HSE06-D3(BJ)": 3.74, "rev-vdW-DF2": 3.16, "RPBE": 3.8, "ωB97M-V on a cluster": 3.85}, "agreement": "The slab's 3 methods with dispersion span 0.58 eV, or 17% of r²SCAN+rVV10's value.", "zero_point_term_to_add_eV": {"r²SCAN+rVV10": -0.02}}, {"quantity": "adsorption energy", "definition": "The energy of the path's start less that of the reactants apart. It's negative where the gas binds, before it reacts. Only places near the reacting sites were searched.", "eV": {"r²SCAN+rVV10": -0.42, "CCSD(T) on a cluster": -0.33, "HSE06-D3(BJ)": -0.35, "rev-vdW-DF2": -0.38, "RPBE": 0.04, "ωB97M-V on a cluster": -0.33}, "agreement": "The slab's 3 methods with dispersion agree on the sign, and span 0.07 eV, or 17% of r²SCAN+rVV10's value. RPBE, without dispersion, has the opposite sign to r²SCAN+rVV10.", "zero_point_term_to_add_eV": {"r²SCAN+rVV10": 0.02}}, {"quantity": "reaction energy", "definition": "The energy of the products apart less that of the reactants apart. It's negative where the step releases energy. The surface after was relaxed from this path's end, and may not be in its lowest form.", "eV": {"r²SCAN+rVV10": 1.47, "CCSD(T) on a cluster": 1.6, "HSE06-D3(BJ)": 1.53, "rev-vdW-DF2": 1.36, "RPBE": 1.19, "ωB97M-V on a cluster": 1.55}, "agreement": "The slab's 3 methods with dispersion agree on the sign, and span 0.17 eV, or 12% of r²SCAN+rVV10's value. RPBE, without dispersion, has the same sign as r²SCAN+rVV10.", "zero_point_term_to_add_eV": {"r²SCAN+rVV10": -0.02}}, {"quantity": "reaction energy before anything leaves", "definition": "The energy of the path's end less that of the reactants apart.", "eV": {"r²SCAN+rVV10": 1.04, "CCSD(T) on a cluster": 1.2, "HSE06-D3(BJ)": 1.13, "rev-vdW-DF2": 1.03, "RPBE": 1.45, "ωB97M-V on a cluster": 1.15}, "agreement": "The slab's 3 methods with dispersion agree on the sign, and span 0.10 eV, or 10% of r²SCAN+rVV10's value. RPBE, without dispersion, has the same sign as r²SCAN+rVV10.", "zero_point_term_to_add_eV": {"r²SCAN+rVV10": 0.0}}, {"quantity": "desorption energy of what leaves", "definition": "The energy of the products apart less that of the path's end. It includes the surface's relaxation afterwards, and no barrier to it was searched for.", "eV": {"r²SCAN+rVV10": 0.43, "CCSD(T) on a cluster": 0.4, "HSE06-D3(BJ)": 0.4, "rev-vdW-DF2": 0.33, "RPBE": -0.26, "ωB97M-V on a cluster": 0.4}, "agreement": "The slab's 3 methods with dispersion agree on the sign, and span 0.10 eV, or 23% of r²SCAN+rVV10's value. RPBE, without dispersion, has the opposite sign to r²SCAN+rVV10.", "zero_point_term_to_add_eV": {"r²SCAN+rVV10": -0.02}}], "rate_constants": {"about": "log₁₀ of rates in s⁻¹ over one saddle at one site, by harmonic transition-state theory. Each takes its method's energies, and r²SCAN+rVV10's quantum vibrations of the atoms that the zero-point terms cover, with those under 50 cm⁻¹ raised to that. The spread is that of the methods with dispersion. It isn't the whole error, since tunnelling, other paths, anharmonic motion and the other atoms' entropy are left out. None is given where a barrier is too low for the theory, or from a molecule that the method binds by under 3kT. They haven't been checked against measurements, and aren't rates of growth or etching.", "tables": [{"of": "From the gas over the saddle. It's for a free site and an ideal gas at 1 Torr, and holds while adsorbed molecules mostly desorb again. None is given where they would mostly fill the site.", "rates": [{"celsius": 25, "log10_per_second": {"r²SCAN+rVV10": -48.6, "CCSD(T) on a cluster": -60.5, "HSE06-D3(BJ)": -56.0, "rev-vdW-DF2": -45.6, "RPBE": -62.9, "ωB97M-V on a cluster": -58.1}, "spread_in_decades": 14.9}, {"celsius": 250, "log10_per_second": {"r²SCAN+rVV10": -27.0, "CCSD(T) on a cluster": -33.7, "HSE06-D3(BJ)": -31.2, "rev-vdW-DF2": -25.2, "RPBE": -35.1, "ωB97M-V on a cluster": -32.4}, "spread_in_decades": 8.5}, {"celsius": 600, "log10_per_second": {"r²SCAN+rVV10": -15.3, "CCSD(T) on a cluster": -19.4, "HSE06-D3(BJ)": -17.8, "rev-vdW-DF2": -14.3, "RPBE": -20.2, "ωB97M-V on a cluster": -18.6}, "spread_in_decades": 5.1}]}, {"of": "From the path's start over the saddle. The molecule can desorb instead, so this doesn't rank gases by how readily they react.", "rates": [{"celsius": 25, "log10_per_second": {"r²SCAN+rVV10": -45.1, "CCSD(T) on a cluster": -55.4, "HSE06-D3(BJ)": -51.3, "rev-vdW-DF2": -41.4, "RPBE": null, "ωB97M-V on a cluster": -53.1}, "spread_in_decades": 14.0}, {"celsius": 250, "log10_per_second": {"r²SCAN+rVV10": -20.7, "CCSD(T) on a cluster": -26.6, "HSE06-D3(BJ)": -24.3, "rev-vdW-DF2": -18.6, "RPBE": null, "ωB97M-V on a cluster": -25.3}, "spread_in_decades": 8.0}, {"celsius": 600, "log10_per_second": {"r²SCAN+rVV10": -7.8, "CCSD(T) on a cluster": -11.3, "HSE06-D3(BJ)": -9.9, "rev-vdW-DF2": -6.5, "RPBE": null, "ωB97M-V on a cluster": -10.5}, "spread_in_decades": 4.8}]}, {"of": "Backwards from the path's end over the saddle. The molecule can desorb instead, so this doesn't rank gases by how readily they react.", "rates": [{"celsius": 25, "log10_per_second": {"r²SCAN+rVV10": -20.7, "CCSD(T) on a cluster": -29.8, "HSE06-D3(BJ)": -26.5, "rev-vdW-DF2": -17.8, "RPBE": null, "ωB97M-V on a cluster": -28.4}, "spread_in_decades": 12.0}, {"celsius": 250, "log10_per_second": {"r²SCAN+rVV10": -6.9, "CCSD(T) on a cluster": -12.1, "HSE06-D3(BJ)": -10.2, "rev-vdW-DF2": -5.2, "RPBE": null, "ωB97M-V on a cluster": -11.3}, "spread_in_decades": 6.9}, {"celsius": 600, "log10_per_second": {"r²SCAN+rVV10": 0.5, "CCSD(T) on a cluster": -2.7, "HSE06-D3(BJ)": -1.5, "rev-vdW-DF2": 1.4, "RPBE": null, "ωB97M-V on a cluster": -2.2}, "spread_in_decades": 4.1}]}]}, "notes": ["A separate search over sites and conformers found no product of this equation alone that lies more than 0.05 eV below this path's."], "states": {"about": "All of these are r²SCAN+rVV10's, unless a key names another method. An atom's number is its place in the cell, and a bonded neighbour is any atom within about 1.3 times the sum of the covalent radii, which at a saddle can be a mere contact. Energies count from the surface before the step, with any arriving gas far away. An imaginary wavenumber is from DFT's curvature along a direction that the optimiser's model gave, so its size is roughly a lower limit. A slab's gap and edges are those of the whole thin slab at its k-points, surface states and underside included, so they aren't the material's own. Where a molecule has no bound empty level, its LUMO is a state of its box. The dipole is the whole cell's, and is positive where its positive end is on top. Bader's charges are from VASP's smooth valence density, in basins that critic2 found, and in tests lay up to 0.23 e from those of our DFT code (about 6% of Si's, and 10% of H's). ", "in_order": [{"state": "the surface before the step", "is": "a minimum", "lengths_Å": {"Si72–O70": 1.59}, "bonded_neighbours_Å": {"O70": "Si72 1.59, Si79 1.61", "Si72": "F98 1.56, F100 1.57, F99 1.58, O70 1.59"}, "bader_charges_e": {"O70": -1.61, "Si72": 3.29}, "gap_eV": {"r²SCAN+rVV10": 6.34, "HSE06-D3(BJ)": 7.44}, "band_edges_from_the_vacuum_eV": {"r²SCAN+rVV10": {"highest_filled": -8.31, "lowest_empty": -1.97}, "HSE06-D3(BJ)": {"highest_filled": -9.25, "lowest_empty": -1.81}}, "dipole_e_Å": -0.51, "angles_deg": {"Si72–O70–Si79": 147}}, {"state": "the arriving gas", "is": "a molecule of Cl₂", "lengths_Å": {"Cl102–Cl103": 1.99}, "bonded_neighbours_Å": {"Cl102": "Cl103 1.99", "Cl103": "Cl102 1.99"}, "bader_charges_e": {"Cl102": 0.0, "Cl103": 0.0}, "homo_lumo_gap_eV": {"r²SCAN+rVV10": 3.5, "HSE06-D3(BJ)": 4.8}}, {"state": "the path's start", "is": "a minimum", "energy_eV": -0.42, "lengths_Å": {"Si72–Cl102": 4.83, "O70–Cl103": 3.51, "Cl102–Cl103": 2.02, "Si72–O70": 1.58}, "bonded_neighbours_Å": {"O70": "Si72 1.58, Si79 1.62", "Si72": "F98 1.56, F100 1.57, F99 1.58, O70 1.58", "Cl102": "Cl103 2.02", "Cl103": "Cl102 2.02"}, "bader_charges_e": {"O70": -1.62, "Si72": 3.29, "Cl102": -0.07, "Cl103": 0.04, "sum over the atoms from the gas": -0.03}, "gap_eV": {"r²SCAN+rVV10": 3.69, "HSE06-D3(BJ)": 4.98}, "dipole_e_Å": -0.4}, {"state": "the saddle", "is": "a saddle", "energy_eV": 2.95, "lengths_Å": {"Si72–Cl102": 2.4, "O70–Cl103": 2.22, "Cl102–Cl103": 3.13, "Si72–O70": 1.71}, "angles_deg": {"Cl103–Cl102–Si72": 76, "O70–Si72–Cl102": 84, "Cl102–Cl103–O70": 60, "Si72–O70–Cl103": 124}, "bonded_neighbours_Å": {"O70": "Si79 1.65, Si72 1.71", "Si72": "F100 1.58, F98 1.58, F99 1.63, O70 1.71, Cl102 2.40", "Cl102": "Si72 2.40", "Cl103": "O65 2.00"}, "bader_charges_e": {"O70": -1.43, "Si72": 3.24, "Cl102": -0.71, "Cl103": 0.2}, "gap_eV": {"r²SCAN+rVV10": 0.96, "HSE06-D3(BJ)": 1.87}, "dipole_e_Å": -1.18, "other_bonds_since_the_reactants": "O65–Cl103 formed"}, {"state": "the path's end", "is": "a minimum", "energy_eV": 1.04, "lengths_Å": {"Si72–Cl102": 2.02, "O70–Cl103": 1.7, "Cl102–Cl103": 3.87, "Si72–O70": 4.21}, "bonded_neighbours_Å": {"O70": "Si79 1.64, Cl103 1.70", "Si72": "F99 1.56, F98 1.56, F100 1.57, Cl102 2.02", "Cl102": "Si72 2.02", "Cl103": "O70 1.70"}, "bader_charges_e": {"O70": -1.05, "Si72": 3.21, "Cl102": -0.74, "Cl103": 0.21}, "gap_eV": {"r²SCAN+rVV10": 4.24, "HSE06-D3(BJ)": 5.73}, "dipole_e_Å": -0.49}, {"state": "the surface after the step", "is": "a minimum", "lengths_Å": {"O70–Cl103": 1.7}, "bonded_neighbours_Å": {"O70": "Si79 1.65, Cl103 1.70", "Cl103": "O70 1.70"}, "bader_charges_e": {"O70": -1.06, "Cl103": 0.22}, "gap_eV": {"r²SCAN+rVV10": 4.22, "HSE06-D3(BJ)": 5.7}, "band_edges_from_the_vacuum_eV": {"r²SCAN+rVV10": {"highest_filled": -7.41, "lowest_empty": -3.2}, "HSE06-D3(BJ)": {"highest_filled": -8.27, "lowest_empty": -2.57}}, "dipole_e_Å": -0.48}, {"state": "the leaving gas", "is": "a molecule of SiClF₃", "lengths_Å": {"Si72–Cl102": 2.0}, "bonded_neighbours_Å": {"Si72": "F100 1.57, F99 1.57, F98 1.57, Cl102 2.00", "Cl102": "Si72 2.00"}, "bader_charges_e": {"Si72": 3.22, "Cl102": -0.74}, "homo_lumo_gap_eV": {"r²SCAN+rVV10": 8.68, "HSE06-D3(BJ)": 9.22}}]}, "structures": {"about": "Positions in Å of the reacting groups and the atoms that hold them, with the vacuum along +z. The minima and saddles are r²SCAN+rVV10's. The slab is periodic in its plane, so two bonded atoms may be printed a cell apart.", "the path's start": "O65 10.72 1.86 13.41; O70 9.97 6.25 15.34; Si72 8.64 6.99 15.77; Si79 11.55 6.27 14.99; F98 8.78 7.67 17.17; F99 8.26 8.12 14.74; F100 7.44 5.97 15.89; Cl102 11.12 3.89 18.52; Cl103 9.48 3.47 17.43", "the saddle": "O65 10.55 2.01 13.50; O70 10.04 5.83 15.15; Si72 8.89 6.37 16.29; Si79 11.63 6.21 14.95; F98 9.44 7.13 17.56; F99 8.58 7.72 15.42; F100 7.43 5.78 16.22; Cl102 9.48 4.36 17.45; Cl103 10.20 3.72 14.47", "the path's end": "O65 10.74 1.87 13.40; O70 9.98 6.43 15.43; Si72 5.98 7.53 16.20; Si79 11.57 6.29 15.06; F98 5.83 8.64 17.28; F99 7.41 7.57 15.57; F100 4.90 7.74 15.08; Cl102 5.67 5.73 17.06; Cl103 9.21 4.94 15.70"}, "run_times": ["search for the lowest product with the learned potential PET-MAD and D3(BJ), 2 runs (101 to 103 atoms): 250 to 395 s each on 16 vCPUs (Intel Xeon).", "relaxations with the learned potential PET-MAD and D3(BJ) (101 atoms): 374 s on 8 vCPUs (AMD EPYC).", "search for the step's paths with the learned potential PET-MAD and D3(BJ) (103 atoms): 4,251 s on 16 vCPUs (AMD EPYC).", "starts for a second search with the learned potential PET-MAD and D3(BJ) (103 atoms): 333 s on 8 vCPUs (AMD EPYC).", "searches for saddles and their ends with a learned potential, and not DFT (103 atoms): 227 s on one shared H100.", "first guesses at the step's saddles with the learned potential PET-MAD and D3(BJ) (103 atoms): 318 s on 16 vCPUs (AMD EPYC).", "relaxations with a learned potential, and not DFT (98 atoms): 28 s on one shared H100.", "checks of the proposed structures with the learned potential PET-MAD and D3(BJ) (103 atoms): 75 s on 8 vCPUs (AMD EPYC).", "single points of a molecule or a capped cluster in HSE06-D3(BJ), ωB97M-V, r²SCAN+rVV10, in a triple-zeta basis, in PySCF, 4 runs (2 to 18 atoms): 11 to 151 s each on 8 vCPUs (AMD EPYC, Intel Xeon).", "CCSD(T) of a molecule or a capped cluster in a triple-zeta basis, with MP2 in a quadruple-zeta one, in PySCF, 4 runs (18 to 20 atoms): 833 to 3,226 s each on 16 vCPUs (AMD EPYC).", "CCSD(T) of a molecule or a capped cluster in a triple-zeta basis, with MP2 in a quadruple-zeta one, in PySCF, 3 runs (2 to 15 atoms): 8 to 211 s each on 8 vCPUs (AMD EPYC, Intel Xeon).", "single points of a molecule or a capped cluster in HSE06-D3(BJ), ωB97M-V, r²SCAN+rVV10, in a triple-zeta basis, in PySCF, 3 runs (20 atoms): 139 to 344 s each on 16 vCPUs (AMD EPYC)."]}